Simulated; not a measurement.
{"formula": "Au3SbS3", "space_group": "R3c", "property": "piezoelectric response", "method": {"name": "r²SCAN, from the Berry phases and stresses of strained cells, the Born charges and the vibrations at Γ, at 0 K", "program": "dft", "known_error": "In our tests of r²SCAN on three crystals like wurtzite, d₃₃ was 2 to 20% from the measured one, and a soft crystal's coefficients, or those whose electrons' and atoms' parts largely cancel, can be much further off."}, "notes": ["The coefficients are the independent ones of one domain, in Voigt's notation, with x along a and y in the plane of a and b. e is for a held strain, and d for a free crystal. Both change sign in the inverted crystal.", "The values leave out spin–orbit coupling.", "The remaining notes are on the crystal's structure and ground state.", "The gap in r²SCAN is typically 20 to 30% too narrow, by our tests."], "caution": "The crystal's structure or ground state is in some doubt; see the notes after the results.", "values": {"largest_longitudinal_e_C_per_m2": 0.79, "largest_longitudinal_d_pC_per_N": 12.7, "largest_shear_d_pC_per_N": 16.1, "size_of_hydrostatic_d_pC_per_N": 17.6, "largest_longitudinal_g_mV_m_per_N": 110, "largest_thickness_coupling_k2_percent": 10.5, "largest_shear_thickness_coupling_k2_percent": 3.7, "largest_clamped_film_e31f_C_per_m2": 0.11, "largest_harvesting_figure_GPa": 0.11, "e_C_per_m2": {"e15": -0.29, "e22": -0.05, "e31": -0.51, "e33": -0.79}, "d_pC_per_N": {"d15": -15.1, "d22": -2.8, "d31": -2.5, "d33": -12.7}, "elastic_constants_GPa": {"C11": 44.7, "C12": 19.1, "C13": 27.7, "C33": 51.6, "C44": 19.5, "C14": 1.5}}, "structure": {"cell": {"a": 10.952, "c": 9.267}, "sites": [["Au", "18b", 0.0628, 0.281, 0], ["Sb", "6a", 0, 0, 0.3147], ["S", "18b", 0.2102, 0.4445, 0.831]], "relaxed_in": "r²SCAN", "starting_structure": "a guess, made by putting other elements into another crystal's structure, and relaxing or resizing it with learned potentials"}, "ground_state": {"method": "r²SCAN", "program": "dft", "energy_above_hull_meV_per_atom": 3, "magnetic_order": "none"}, "notes_on_the_results": {"notes": ["The longitudinal e is largest in size along c, at −0.79 C/m². Of that, −0.11 comes from the electrons with the atoms held, and −0.68 from the atoms' shifts.", "A plate's most nearly longitudinal thickness vibration has a coupling k² of up to 10.5%, with the plate's normal along c. Along it, the static permittivity with the cell held is 11.7, and the stiffness against stretching is 52 GPa. A shear thickness vibration's k² is up to 3.7%, with the normal along (x, y, z) = (0.00, −1.00, 0.03). Its motion is along (x, y, z) = (0.00, 0.11, 0.99), with an e of 0.29 C/m² in size and a stiffness at zero field of 19.2 GPa. The static permittivity along that normal is 12.6.", "In a film that its substrate holds in the plane, the transverse coefficient e₃₁,f, which is the charge on its faces for a stretch in the plane, is up to 0.11 C/m² in size, with the film's normal along (x, y, z) = (0.00, −0.63, 0.78). With that normal, e₃₁,f is −0.11 C/m² for a stretch along (x, y, z) = (1.00, 0.00, 0.00), against −0.02 for one across that. Of the −0.11, +0.19 comes from the electrons with the atoms held, and −0.30 from the atoms' shifts. The harvesting figure e₃₁,f²/ε is up to 0.11 GPa, with the normal along (x, y, z) = (0.00, −0.63, 0.78), where the film's relative permittivity is 13.1.", "In size, the largest longitudinal d is 12.7 pC/N, along c. The largest voltage coefficient g of a plate with electrodes on its faces, which is d over the free crystal's permittivity, both along its normal, is 110 mV m/N, along c. The largest shear coefficient of any cut is 16.1 pC/N in size, with the field along a, and the shear in a plane that contains the field. The hydrostatic coefficient, which is the polarisation that an equal pressure on all sides gives, is 17.6 pC/N in size. For a field along the polar axis, in whichever sense gives the larger result, the least of the three principal strain coefficients is 2.5 pC/N, so the crystal swells in every direction.", "The remaining notes are on the crystal's structure and ground state.", "Learned potentials relaxed some other structures of this formula and put them higher, and DFT didn't calculate them, so one may still be lower."]}, "run_times": {"this_property": ["r²SCAN DFPT Γ-point phonons, permittivity and Born charges with their ground state (14 atoms, 54 k-points, further k-points of its own for the field's response): 61 s on 16 vCPUs (AMD EPYC).", "r²SCAN single point with Berry-phase polarisation, 3 runs (14 atoms, 5×5×5 k-mesh): 32 to 57 s each on 4 vCPUs (Intel Xeon), summing to 2.4 min.", "r²SCAN single point with Berry-phase polarisation, 2 runs (14 atoms, 5×5×5 k-mesh): 14 to 26 s each on 16 vCPUs.", "Together these used 37 vCPU-minutes."]}}